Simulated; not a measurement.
{"material": "HfO2 with uncompensated vacancies on 1.56% of the O sites, as a (001) film at 0% biaxial strain", "wanted": "its permittivity, stiffness and piezoelectric constants", "series": ["HfO2 with n uncompensated anion vacancies, in a cell of 32 formula units, as a (001) film at 0% strain: the number n changes", "Fluorite oxides with 1 uncompensated anion vacancy, in a cell of 32 formula units, as a (001) film at 0% strain: the host changes", "HfO2 with 1 uncompensated anion vacancy, in a cell of 32 formula units, as a (001) film: the strain changes"], "method": "Plane-wave PAW DFT in our DFT code, at 0 K, in a neutral periodic cell of 32 formula units, Hf32O63, with a smooth cutoff centred at 570 eV (510 in HSE06). Structures were searched with the learned potential PET-MAD, and relaxed on the forces of r²SCAN+rVV10. Vacancies and guest anions are on the lowest sites that a search of each stress-free phase found. The search for the tetragonal phase leans against forms in which Hf and Zr lose their eighth bond, so such a form can lie lower. The film is a bulk cell with no surfaces, whose plane is held at this strain from the same composition's stress-free polar phase (positive is tensile). It can stretch and shear out of that plane. The other phases are clamped to that plane, each in the lowest of the orientations that fit it best. One that wasn't found may last in an orientation that fits less well. Values in r²SCAN, PBEsol and LDA are each relaxed again in that functional, on its own lattice. Gaps are between the last filled and the first empty level on four k-points that include Γ, after a search for lower electronic states, and HSE06's are on the r²SCAN+rVV10 structures. Optical permittivities and Born charges are by perturbation theory, on k-points that our DFT code refines. The ions' harmonic response, the stiffness and the Berry phases are by finite differences on the k-point (¼, ¼, ¼).", "definitions": "Permittivities are relative and at fixed strain, stiffnesses are at fixed field, and piezoelectric constants are the proper ones. All are those of one domain, with no part from moving walls, hopping defects or a change of phase. Axes 1, 2 and 3 are x, y and z, which lie along or near each cell's a, b and c. In the polar phase a is the long axis, and c points along the polarisation as counted from the fluorite structure. The tetragonal phase has a cell like the fluorite's, and its fourfold axis is that of its largest shift, which is usually a. d33f is along the normal of the film, with the plane across it clamped. A mean is a third of the trace. Stiffnesses are the slopes of the stress in the strained state, and C13 is that of σ3. The effective polar frequency is that at which one vibration with all the Born charges' strength would give the ions' part of the permittivity. The shifts are means along axis 3, for a field or a strain along it, and linearity is tested only there. Coordinations are Hoppe's effective ones.", "known_errors": ["Mean errors of r²SCAN+rVV10 against measurements at room temperature, with marks that were set beforehand: monoclinic and polar fluorites' static permittivity, 17% on 4 values (mark 25%); bulk yttria-stabilised zirconia's static permittivity, 21% on 4 values (mark 20%) and 44% on 1 change with doping, which misses; doped tetragonal and cubic films' static permittivity, 41% on 6 values (mark 25%), which misses; yttria-stabilised zirconia's optical permittivity, 9% on 1 value (mark 10%).", "For HfO2 and its alloys alone, the sizes were off by these amounts: static permittivity −31 to +145% (8 values).", "For ZrO2 and its alloys alone, the sizes were off by these amounts: static permittivity −11 to +27% (6 values); optical permittivity +9% (1 value).", "Laboratories differ by up to about half on these permittivities. Stiffnesses, piezoelectric constants, strained films and uncompensated vacancies weren't checked against measurements.", "Against denser k-meshes, in one or two doped cells, the semilocal permittivities, stiffnesses and e33 moved by 0.2% at most, and the shears' e by under 2%, but the one k-point splits tetragonal HfO2's two equal principal values by up to 6%.", "In 16 polar cells VASP, along our DFT code's patterns of shifts, differed on average by 2.9% in the ions' part of ε33, 3.7% in e33 and 0.6% in C33.", "In 3 doped hafnias, the standard deviation between two or three quasi-random arrangements was 0 to 2% in the monoclinic phase's mean static permittivity, 1 to 5% in the polar one's, 18 to 39% in the tetragonal one's and 7 to 43% in e33.", "In 5 doped zirconias, the standard deviation between two or three quasi-random arrangements was 0 to 1% in the monoclinic phase's mean static permittivity, 1 to 10% in the polar one's, 2 to 7% in the tetragonal one's and 3 to 32% in e33."], "doubts": ["Some of these results are doubtful; see the notes after them."], "phases": {"polar orthorhombic (Pca2₁)": {"mean_static_permittivity": {"r²SCAN+rVV10": 21.0, "r²SCAN": 21.7, "PBEsol": 22.3, "LDA": 21.2}, "static_permittivity_normal_to_the_film": {"r²SCAN+rVV10": 21.4, "r²SCAN": 22.0, "PBEsol": 22.2, "LDA": 20.9}, "static_permittivity_11_22_33": {"r²SCAN+rVV10": [18.8, 22.8, 21.4], "r²SCAN": [19.3, 23.7, 22.0], "PBEsol": [20.1, 24.7, 22.2], "LDA": [19.1, 23.5, 20.9]}, "mean_optical_permittivity": {"r²SCAN+rVV10": 4.9, "r²SCAN": 4.87, "PBEsol": 5.33, "LDA": 5.36}, "e33_C_per_m2": {"r²SCAN+rVV10": -1.52, "r²SCAN": -1.38, "PBEsol": -1.45, "LDA": -1.6}, "e31_C_per_m2": {"r²SCAN+rVV10": -1.49, "r²SCAN": -1.72, "PBEsol": -1.44, "LDA": -1.2}, "e32_C_per_m2": {"r²SCAN+rVV10": -1.43, "r²SCAN": -1.43, "PBEsol": -1.38, "LDA": -1.35}, "e15_C_per_m2": {"r²SCAN+rVV10": -0.22, "r²SCAN": -0.27, "PBEsol": -0.21, "LDA": -0.15}, "e24_C_per_m2": {"r²SCAN+rVV10": 0.64, "r²SCAN": 0.63, "PBEsol": 0.68, "LDA": 0.71}, "d33f_pm_per_V": {"r²SCAN+rVV10": -3.87, "r²SCAN": -3.49, "PBEsol": -3.88, "LDA": -4.16}, "C11_C22_C33_GPa": {"r²SCAN+rVV10": [409, 412, 392], "r²SCAN": [388, 410, 397], "PBEsol": [391, 392, 375], "LDA": [427, 411, 385]}, "C23_C13_C12_GPa": {"r²SCAN+rVV10": [132, 120, 159], "r²SCAN": [131, 112, 149], "PBEsol": [128, 119, 155], "LDA": [137, 135, 174]}, "C44_C55_C66_GPa": {"r²SCAN+rVV10": [99, 100, 142], "r²SCAN": [97, 94, 137], "PBEsol": [91, 93, 134], "LDA": [96, 102, 144]}, "gap_eV": {"r²SCAN+rVV10": 2.09, "r²SCAN": 2.08, "PBEsol": 1.72, "LDA": 1.67, "HSE06": 2.75}, "lattice_constants_A": {"r²SCAN+rVV10": [5.23, 5.017, 5.035], "r²SCAN": [5.244, 5.029, 5.051], "PBEsol": [5.227, 5.017, 5.033], "LDA": [5.181, 4.976, 4.987]}, "what_explains_them_in_r²SCAN+rVV10": {"volume_per_cation_site_A3": 33.02, "density_g_per_cm3": 10.559, "by_element": {"Hf": {"coordination": 6.7, "bond_A": 2.13, "bader_charge_e": 2.69, "mean_born_charge_e": 5.17, "shift_against_O_pm_per_MV_per_cm": 0.67, "shift_against_O_pm_per_percent_of_strain": -1.1}, "O": {"coordination": 3.4, "bond_A": 2.129, "bader_charge_e": -1.37, "mean_born_charge_e": -2.63}}, "mean_stress_in_the_plane_GPa": 0.0, "anions'_mean_polar_shift_A": 0.294, "vacancies'_and_guest_anions'_sites": [{"what": "anion vacancy", "bonded_sites": ["Hf", "Hf", "Hf", "Hf"]}], "effective_polar_frequency_per_cm": 314, "ions'_part_of_the_permittivity_33": {"linear": 16.6, "between fields of ±1 MV/cm": 16.6}, "with_the_ions_clamped": {"e33_C_per_m2": 0.63, "C33_GPa": 447}, "ions'_part_of_e33_C_per_m2": {"linear": -2.14, "between strains of ±0.5%": -2.15}}}, "tetragonal (P4₂/nmc)": {"orientation": "It has its fourfold axis in the film's plane.", "mean_static_permittivity": {"r²SCAN+rVV10": 84.0, "r²SCAN": 119.2, "PBEsol": 97.5, "LDA": 68.8}, "static_permittivity_normal_to_the_film": {"r²SCAN+rVV10": 120.4, "r²SCAN": 176.0, "PBEsol": 141.2, "LDA": 95.8}, "static_permittivity's_principal_values": {"r²SCAN+rVV10": [16.7, 114.8, 120.5], "r²SCAN": [16.7, 164.8, 176.0], "PBEsol": [17.8, 133.5, 141.2], "LDA": [17.8, 89.5, 99.0]}, "mean_optical_permittivity": {"r²SCAN+rVV10": 4.89, "r²SCAN": 4.86, "PBEsol": 5.33, "LDA": 5.37}, "gap_eV": {"r²SCAN+rVV10": 1.99, "r²SCAN": 2.0, "PBEsol": 1.63, "LDA": 1.56, "HSE06": 2.65}, "lattice_constants_A": {"r²SCAN+rVV10": [5.23, 5.017, 5.042], "r²SCAN": [5.244, 5.029, 5.056], "PBEsol": [5.227, 5.017, 5.04], "LDA": [5.181, 4.976, 4.994]}, "share_of_Hf_and_Zr_with_eight_bonds_of_those_that_vacancies_allow": {"r²SCAN+rVV10": 1.0, "r²SCAN": 1.0, "PBEsol": 1.0, "LDA": 1.0}, "what_explains_them_in_r²SCAN+rVV10": {"volume_per_cation_site_A3": 33.07, "density_g_per_cm3": 10.543, "by_element": {"Hf": {"coordination": 6.3, "bond_A": 2.132, "bader_charge_e": 2.7, "mean_born_charge_e": 5.22, "shift_against_O_pm_per_MV_per_cm": 4.56}, "O": {"coordination": 3.2, "bond_A": 2.132, "bader_charge_e": -1.37, "mean_born_charge_e": -2.65}}, "mean_stress_in_the_plane_GPa": 0.7, "anions'_mean_tetragonal_shift_along_a_b_c_A": [0.28, 0.0, 0.0], "vacancies'_and_guest_anions'_sites": [{"what": "anion vacancy", "bonded_sites": ["Hf", "Hf", "Hf", "Hf"]}], "effective_polar_frequency_per_cm": 141, "ions'_part_of_the_permittivity_33": {"linear": 115.4, "between fields of ±1 MV/cm": 109.5}}}, "monoclinic (P2₁/c)": {"orientation": "It has its long axis (when stress-free) along the film's normal and its twofold axis in the film's plane.", "mean_static_permittivity": {"r²SCAN+rVV10": 17.4, "r²SCAN": 17.7, "PBEsol": 18.3, "LDA": 17.6}, "static_permittivity_normal_to_the_film": {"r²SCAN+rVV10": 14.5, "r²SCAN": 14.8, "PBEsol": 15.2, "LDA": 14.5}, "static_permittivity's_principal_values": {"r²SCAN+rVV10": [14.2, 18.5, 19.5], "r²SCAN": [14.5, 19.0, 19.7], "PBEsol": [14.8, 19.5, 20.6], "LDA": [14.2, 18.6, 19.9]}, "mean_optical_permittivity": {"r²SCAN+rVV10": 4.76, "r²SCAN": 4.72, "PBEsol": 5.15, "LDA": 5.19}, "gap_eV": {"r²SCAN+rVV10": 2.0, "r²SCAN": 1.97, "PBEsol": 1.54, "LDA": 1.46, "HSE06": 2.67}, "lattice_constants_A": {"r²SCAN+rVV10": [5.23, 5.017, 5.233], "r²SCAN": [5.244, 5.029, 5.266], "PBEsol": [5.227, 5.017, 5.248], "LDA": [5.181, 4.976, 5.195]}, "what_explains_them_in_r²SCAN+rVV10": {"angles_deg": [98.7, 90.0, 90.0], "volume_per_cation_site_A3": 33.93, "density_g_per_cm3": 10.276, "by_element": {"Hf": {"coordination": 6.6, "bond_A": 2.123, "bader_charge_e": 2.68, "mean_born_charge_e": 5.1, "shift_against_O_pm_per_MV_per_cm": 0.4}, "O": {"coordination": 3.4, "bond_A": 2.124, "bader_charge_e": -1.36, "mean_born_charge_e": -2.59}}, "mean_stress_in_the_plane_GPa": -0.7, "vacancies'_and_guest_anions'_sites": [{"what": "anion vacancy", "bonded_sites": ["Hf", "Hf", "Hf", "Hf"]}], "effective_polar_frequency_per_cm": 350, "ions'_part_of_the_permittivity_33": {"linear": 10.0, "between fields of ±1 MV/cm": 10.0}}}}, "r²SCAN+rVV10_structure_of_the_polar_phase": {"cell_A": [[10.46, 0.0, 0.0], [0.0, 10.034, 0.0], [-0.006, 0.009, 10.069]], "fractional_positions": {"Hf": "0.9817 0.9913 0.9982; 0.9828 0.9909 0.5017; 0.0179 0.7571 0.7491; 0.0169 0.7589 0.2496; 0.9834 0.4912 0.0009; 0.9837 0.4905 0.4991; 0.0160 0.2583 0.7503; 0.0161 0.2580 0.2494; 0.7650 0.9902 0.7540; 0.7662 0.9918 0.2501; 0.7361 0.7611 0.9982; 0.7331 0.7589 0.5011; 0.7662 0.4916 0.7498; 0.7664 0.4917 0.2499; 0.7333 0.2596 0.0004; 0.7339 0.2579 0.5004; 0.4834 0.9915 0.0001; 0.4842 0.9911 0.5000; 0.5164 0.7590 0.7498; 0.5170 0.7588 0.2491; 0.4840 0.4920 0.0003; 0.4839 0.4909 0.4996; 0.5167 0.2592 0.7503; 0.5159 0.2589 0.2500; 0.2662 0.9914 0.7494; 0.2661 0.9909 0.2500; 0.2333 0.7587 0.0003; 0.2340 0.7589 0.4995; 0.2668 0.4906 0.7497; 0.2663 0.4912 0.2498; 0.2333 0.2590 0.0002; 0.2337 0.2586 0.4997", "O": "0.8813 0.8542 0.6316; 0.8676 0.8538 0.3752; 0.8828 0.8528 0.1188; 0.9332 0.5915 0.8208; 0.8160 0.5886 0.5675; 0.9349 0.5885 0.3172; 0.8154 0.5890 0.0677; 0.8678 0.3546 0.8747; 0.8829 0.3548 0.6252; 0.8673 0.3542 0.3749; 0.8824 0.3552 0.1251; 0.9338 0.0860 0.8167; 0.8160 0.0880 0.5666; 0.9351 0.0876 0.3177; 0.8156 0.0904 0.0697; 0.6179 0.8958 0.8748; 0.6319 0.8955 0.6247; 0.6175 0.8953 0.3746; 0.6333 0.8960 0.1245; 0.6877 0.6648 0.8151; 0.5654 0.6611 0.5679; 0.6844 0.6612 0.3184; 0.5659 0.6631 0.0655; 0.6179 0.3973 0.8749; 0.6329 0.3954 0.6250; 0.6173 0.3948 0.3749; 0.6323 0.3960 0.1251; 0.6844 0.1627 0.8188; 0.5653 0.1616 0.5681; 0.6844 0.1607 0.3179; 0.5651 0.1619 0.0677; 0.3663 0.8553 0.8748; 0.3826 0.8544 0.6248; 0.3677 0.8544 0.3747; 0.3827 0.8549 0.1247; 0.4356 0.5886 0.8173; 0.3155 0.5883 0.5672; 0.4349 0.5886 0.3171; 0.3160 0.5891 0.0679; 0.3675 0.3546 0.8749; 0.3828 0.3544 0.6246; 0.3672 0.3547 0.3748; 0.3824 0.3549 0.1249; 0.4345 0.0887 0.8175; 0.3156 0.0885 0.5680; 0.4345 0.0888 0.3180; 0.3154 0.0888 0.0678; 0.1129 0.8927 0.8750; 0.1329 0.8952 0.6247; 0.1173 0.8955 0.3751; 0.1326 0.8955 0.1249; 0.1859 0.6604 0.8179; 0.0653 0.6612 0.5666; 0.1845 0.6616 0.3175; 0.0666 0.6604 0.0690; 0.1171 0.3955 0.8746; 0.1326 0.3947 0.6249; 0.1173 0.3950 0.3746; 0.1327 0.3955 0.1250; 0.1838 0.1603 0.8183; 0.0657 0.1607 0.5681; 0.1847 0.1614 0.3173; 0.0645 0.1628 0.0663"}}, "notes_on_the_results": {"doubts": ["The methods disagree widely on the tetragonal phase's mean static permittivity: from 68.8 to 119.2."]}, "run_times": ["one phase's search with PET-MAD, and its r²SCAN+rVV10 relaxations in our DFT code, 3 runs (96 atoms): 83 to 106 s each on 4 vCPUs (AMD EPYC).", "r²SCAN+rVV10 single points in our DFT code with a vacancy on each distinct site, and relaxations with steps from PET-MAD, 3 runs (95 atoms): 320 to 441 s each on 4 vCPUs (AMD EPYC).", "one phase's r²SCAN+rVV10 relaxations in our DFT code as a clamped film, with starts and steps from PET-MAD, 3 runs (95 atoms): 543 to 1,267 s each on 8 vCPUs (AMD EPYC, Intel Xeon).", "r²SCAN+rVV10 relaxations and responses to fields and strains, for 3 phases, in our DFT code (95 atoms): 4,462 s on 16 vCPUs (AMD EPYC).", "the phases relaxed again in r²SCAN, in our DFT code, with steps from PET-MAD (95 atoms): 1,228 s on 8 vCPUs (Intel Xeon).", "r²SCAN relaxations and responses to fields and strains, for 3 phases, in our DFT code (95 atoms): 2,630 s on 16 vCPUs (Intel Xeon).", "the phases relaxed again in PBEsol, in our DFT code, with steps from PET-MAD (95 atoms): 218 s on 8 vCPUs (AMD EPYC).", "PBEsol relaxations and responses to fields and strains, for 3 phases, in our DFT code (95 atoms): 2,339 s on 16 vCPUs (Intel Xeon).", "the phases relaxed again in LDA, in our DFT code, with steps from PET-MAD (95 atoms): 462 s on 8 vCPUs (Intel Xeon).", "LDA relaxations and responses to fields and strains, for 3 phases, in our DFT code (95 atoms): 3,229 s on 16 vCPUs (AMD EPYC 9755).", "HSE06 single points in our DFT code, with a search for lower electronic states (95 atoms): 30 s on one H100."]}